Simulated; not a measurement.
{"material": "amorphous Zr₀.₇Ti₀.₃O₂ on Si", "family": "amorphous insulators on silicon, germanium and other cubic channels", "design": {"channel": "Si", "host": "Zr", "guest": "Ti", "share": 0.3, "nitrogen": 0}, "what": "one periodic stack of amorphous Zr₀.₇Ti₀.₃O₂ and Si(001), with two interfaces", "formula": "Ti11Zr26O90Si88", "method": "A stack is periodic, with two abrupt interfaces on Si(001), and has no native oxide, interlayer, hydrogen or fixed charge. The insulator has just enough extra anions to take the electrons of the faces' cut bonds. The insulator was melted and quenched between the faces by the learned potential PET-MAD, with every mass set to 25 u, under restraints that keep the channel whole, its back bonds free of anions, the anions apart and the film unpolarised. Then r²SCAN relaxed it for up to about eight steps at one k-point, with the channel's inner planes held, and lined up the two sides by the potentials at their atoms. The insulator's edges are medians over 6 cells of the glass alone, which PET-MAD quenched and r²SCAN relaxed. They are from PBE0 with 1/ε∞ of exact exchange, in one snapshot of PET-MAD's zero-point and 300 K vibrations. The channel's edges are HSE06's at r²SCAN's lattice, with the valence edge raised as spin–orbit coupling raises r²SCAN's. The code is our DFT code, but for the channel's lattice and spin–orbit shift and the glass's ε∞, which are VASP's.", "check_against_measurements": {"summary": "This method failed its check, against internal photoemission from one group on 12 channels and photoemission from seven groups on silicon. Between channels, a change in the insulator's conduction edge over the channel's valence edge was 0.68 eV off (root mean square), where 0.5 was allowed and predicting no change gives 0.70. A change of insulator was 0.69 eV off for electrons, against 0.64, and 0.87 for holes, against 0.92. Without silica, both were about twice as far off as predicting no change. Against internal photoemission, the conduction edges of insulators other than silica lay 0.5 eV too low on silicon, on average, and 0.5 eV too high on germanium. Barriers for holes were 0.7 eV too high on average, and Al₂O₃'s and HfO₂'s on silicon 0.9 to 2.3 eV too high. Nine of the alloy channels weren't compared, SiGe among them. The channel's gap, which the barrier for electrons subtracts, is unchecked, as are the density, the permittivity and the bonds.", "properties": {}}, "caveats": ["The potential feels no long-range field, and it sets where the ions near the interface end up, and so the interface's dipole. Melting eight pairs again in r²SCAN moved their mean barriers by up to 0.7 eV, and the standard errors leave that out.", "A stack has a gap if r²SCAN gives it over 0.3 eV at its one k-point. The others are averaged in, and the mean is unsound if they are the majority.", "By our own rule, a cell is partly crystallised if its cations' strongest Bragg peak is over half a perfect crystal's. Glassy ones have 0.15 to 0.4 of it, and some lie between.", "The hybrid's gaps of these glasses can miss those of real films by about 2 eV either way. Silica's is 9.9 eV against a measured 8.9 (Afanas'ev and Stesmans, 2000)."], "why_null": "On silicon, melts by this potential put the conduction edges of Al₂O₃, AlN and ZrO₂ 0.9 to 1.7 eV below those from internal photoemission, so such melts' barriers are left null where the cations are mostly Al or mostly Zr.", "against_photoemission": "This very pair wasn't compared. In the check's ZrO₂ on Si, the insulator's conduction edge over the channel's valence edge is 0.57 eV below the median of 3 series of measurements (whose values span 1.0 eV), and the barrier for holes is 0.30 eV above the median of 3 series of measurements (whose values span 0.6 eV). This design may miss by another amount.", "this_stack": {"electron_barrier_ev": null, "hole_barrier_ev": null, "r2scan_gap_at_one_k_point_ev": 0.359}, "mean_of_all_stacks": {"electron_barrier_ev": null, "hole_barrier_ev": null, "percent_with_a_gap": 70.0}, "partly_crystallised": false, "strongest_bragg_peak_of_the_cations": 0.2, "mean_atom_of_the_channel_faces": {"bonds_to_insulator_anions": 2.0, "bonds_to_insulator_cations": 0.0, "bonds_along_the_face": 0.0, "share_with_under_four_bonds": 0.0}, "largest_force_left_ev_angstrom": 0.117, "quench_ps": 14.1, "structure_from_learned_potential": {"lattice_angstrom": [[10.88, 0.0, 0.0], [0.0, 10.88, 0.0], [0.0, 0.0, 30.05]], "sites_fractional": [["Si", 0.0197, 0.0275, 0.4514], ["Si", 0.2299, 0.2349, 0.4532], ["Si", 0.9836, 0.4857, 0.4568], ["Si", 0.2708, 0.782, 0.4502], ["Si", 0.4734, 0.9903, 0.4561], ["Si", 0.7724, 0.2823, 0.4529], ["Si", 0.5108, 0.53, 0.4563], ["Si", 0.7371, 0.7234, 0.4593], ["Si", 0.1249, 0.3805, 0.4093], ["Si", 0.374, 0.1289, 0.4079], ["Si", 0.124, 0.8826, 0.4065], ["Si", 0.3755, 0.6333, 0.4074], ["Si", 0.6203, 0.3826, 0.4104], ["Si", 0.8739, 0.1332, 0.4081], ["Si", 0.6294, 0.8796, 0.4149], ["Si", 0.8781, 0.6271, 0.4099], ["Si", 0.0024, 0.2539, 0.3624], ["Si", 0.2513, 0.004, 0.3614], ["Si", 0.0006, 0.7511, 0.3633], ["Si", 0.2513, 0.503, 0.3634], ["Si", 0.502, 0.253, 0.3636], ["Si", 0.7496, 0.0009, 0.3649], ["Si", 0.5069, 0.7561, 0.3639], ["Si", 0.7503, 0.5029, 0.3635], ["Si", 0.125, 0.125, 0.3168], ["Si", 0.375, 0.375, 0.3168], ["Si", 0.125, 0.625, 0.3168], ["Si", 0.375, 0.875, 0.3168], ["Si", 0.625, 0.125, 0.3168], ["Si", 0.875, 0.375, 0.3168], ["Si", 0.625, 0.625, 0.3168], ["Si", 0.875, 0.875, 0.3168], ["Si", 0.0, 0.0, 0.2715], ["Si", 0.25, 0.25, 0.2715], ["Si", 0.0, 0.5, 0.2715], ["Si", 0.25, 0.75, 0.2715], ["Si", 0.5, 0.0, 0.2715], ["Si", 0.75, 0.25, 0.2715], ["Si", 0.5, 0.5, 0.2715], ["Si", 0.75, 0.75, 0.2715], ["Si", 0.125, 0.375, 0.2263], ["Si", 0.375, 0.125, 0.2263], ["Si", 0.125, 0.875, 0.2263], ["Si", 0.375, 0.625, 0.2263], ["Si", 0.625, 0.375, 0.2263], ["Si", 0.875, 0.125, 0.2263], ["Si", 0.625, 0.875, 0.2263], ["Si", 0.875, 0.625, 0.2263], ["Si", 0.0, 0.25, 0.181], ["Si", 0.25, 0.0, 0.181], ["Si", 0.0, 0.75, 0.181], ["Si", 0.25, 0.5, 0.181], ["Si", 0.5, 0.25, 0.181], ["Si", 0.75, 0.0, 0.181], ["Si", 0.5, 0.75, 0.181], ["Si", 0.75, 0.5, 0.181], ["Si", 0.125, 0.125, 0.1358], ["Si", 0.375, 0.375, 0.1358], ["Si", 0.125, 0.625, 0.1358], ["Si", 0.375, 0.875, 0.1358], ["Si", 0.625, 0.125, 0.1358], ["Si", 0.875, 0.375, 0.1358], ["Si", 0.625, 0.625, 0.1358], ["Si", 0.875, 0.875, 0.1358], ["Si", 0.0046, 0.9968, 0.0874], ["Si", 0.2498, 0.2484, 0.0902], ["Si", 0.9927, 0.5067, 0.0908], ["Si", 0.2496, 0.751, 0.0893], ["Si", 0.4986, 0.0023, 0.091], ["Si", 0.7554, 0.2446, 0.0909], ["Si", 0.5024, 0.4972, 0.0909], ["Si", 0.7541, 0.7469, 0.0892], ["Si", 0.1177, 0.3761, 0.05], ["Si", 0.3741, 0.1245, 0.0437], ["Si", 0.1331, 0.877, 0.0392], ["Si", 0.3756, 0.6187, 0.0465], ["Si", 0.6298, 0.3713, 0.0476], ["Si", 0.8781, 0.1212, 0.0426], ["Si", 0.628, 0.8762, 0.0481], ["Si", 0.875, 0.628, 0.0389], ["Si", 0.984, 0.2724, 0.0012], ["Si", 0.2912, 0.9757, 0.9936], ["Si", 0.0319, 0.7286, 0.9943], ["Si", 0.2272, 0.5104, 0.0046], ["Si", 0.5229, 0.231, 0.0025], ["Si", 0.7267, 0.0169, 0.0001], ["Si", 0.4896, 0.7617, 0.006], ["Si", 0.7667, 0.47, 0.9986], ["Zr", 0.6095, 0.3529, 0.9074], ["O", 0.9536, 0.4003, 0.806], ["O", 0.0419, 0.3988, 0.7092], ["O", 0.5025, 0.3115, 0.8517], ["O", 0.1318, 0.617, 0.9877], ["O", 0.0232, 0.2237, 0.55], ["O", 0.9614, 0.6661, 0.5872], ["Zr", 0.3178, 0.2996, 0.82], ["O", 0.0615, 0.2348, 0.957], ["Zr", 0.8766, 0.3069, 0.8628], ["Zr", 0.2018, 0.048, 0.7328], ["O", 0.0967, 0.8458, 0.5687], ["O", 0.4019, 0.1166, 0.8169], ["O", 0.2607, 0.2045, 0.8792], ["O", 0.8003, 0.6814, 0.9113], ["O", 0.5728, 0.703, 0.5661], ["O", 0.6233, 0.6489, 0.8073], ["Zr", 0.5722, 0.9161, 0.72], ["Ti", 0.8745, 0.3536, 0.5996], ["O", 0.0006, 0.776, 0.9445], ["Zr", 0.6763, 0.2513, 0.7153], ["O", 0.2654, 0.2883, 0.5022], ["Zr", 0.7129, 0.9521, 0.8875], ["Zr", 0.584, 0.4577, 0.8111], ["Zr", 0.1819, 0.322, 0.56], ["O", 0.624, 0.6258, 0.463], ["O", 0.2091, 0.0568, 0.5645], ["O", 0.8242, 0.4065, 0.6562], ["O", 0.5608, 0.904, 0.7936], ["O", 0.0163, 0.0631, 0.7545], ["O", 0.1293, 0.126, 0.4641], ["Ti", 0.6385, 0.6437, 0.9155], ["O", 0.9698, 0.1712, 0.8273], ["O", 0.6921, 0.4886, 0.9508], ["O", 0.6511, 0.0201, 0.5787], ["Ti", 0.1516, 0.326, 0.6652], ["O", 0.3891, 0.8619, 0.9887], ["Zr", 0.4188, 0.592, 0.5648], ["O", 0.5105, 0.0668, 0.5004], ["O", 0.1131, 0.693, 0.8658], ["O", 0.3539, 0.8733, 0.8562], ["O", 0.6961, 0.6477, 0.6367], ["O", 0.0349, 0.5331, 0.5047], ["O", 0.3834, 0.952, 0.7223], ["O", 0.5506, 0.5332, 0.8815], ["O", 0.1746, 0.3972, 0.7831], ["O", 0.7122, 0.2331, 0.4985], ["Zr", 0.7876, 0.0571, 0.6251], ["Zr", 0.3187, 0.7884, 0.6934], ["Ti", 0.9568, 0.9977, 0.8099], ["O", 0.9753, 0.9871, 0.5014], ["O", 0.755, 0.0536, 0.8306], ["O", 0.6208, 0.1205, 0.992], ["Zr", 0.0799, 0.5175, 0.8317], ["O", 0.2862, 0.0257, 0.9429], ["Ti", 0.9424, 0.7406, 0.8875], ["O", 0.9112, 0.8382, 0.7728], ["O", 0.2044, 0.7196, 0.4923], ["O", 0.8785, 0.3814, 0.4672], ["O", 0.5518, 0.0545, 0.8815], ["O", 0.8851, 0.8852, 0.8644], ["O", 0.3705, 0.7058, 0.7992], ["O", 0.8512, 0.3014, 0.7405], ["O", 0.4099, 0.4368, 0.7827], ["Zr", 0.0357, 0.7456, 0.725], ["O", 0.7335, 0.4154, 0.8491], ["O", 0.0484, 0.3689, 0.616], ["Zr", 0.5865, 0.1229, 0.8107], ["O", 0.1037, 0.9465, 0.8281], ["O", 0.534, 0.298, 0.6763], ["O", 0.3727, 0.8819, 0.4694], ["O", 0.0122, 0.4083, 0.8906], ["Ti", 0.0468, 0.0569, 0.5515], ["O", 0.1804, 0.8578, 0.7471], ["Zr", 0.3667, 0.0441, 0.882], ["O", 0.4572, 0.51, 0.5066], ["Zr", 0.6027, 0.1688, 0.5445], ["O", 0.2335, 0.5039, 0.5627], ["O", 0.7897, 0.7287, 0.5098], ["O", 0.4175, 0.6254, 0.7158], ["O", 0.298, 0.728, 0.577], ["O", 0.8766, 0.3718, 0.9868], ["O", 0.6693, 0.7537, 0.7281], ["Ti", 0.4354, 0.3474, 0.632], ["O", 0.1832, 0.6562, 0.6965], ["O", 0.2352, 0.4364, 0.8615], ["O", 0.4281, 0.9336, 0.5897], ["O", 0.1453, 0.1712, 0.6878], ["O", 0.2137, 0.1802, 0.776], ["O", 0.6297, 0.2873, 0.7815], ["Zr", 0.1243, 0.6549, 0.546], ["O", 0.6139, 0.0877, 0.742], ["Zr", 0.7973, 0.6921, 0.7822], ["Zr", 0.5844, 0.8562, 0.6079], ["O", 0.233, 0.8965, 0.6492], ["O", 0.4933, 0.7912, 0.6656], ["O", 0.5594, 0.7006, 0.9639], ["O", 0.1401, 0.6363, 0.7807], ["O", 0.6589, 0.9552, 0.6625], ["O", 0.2648, 0.4295, 0.9611], ["O", 0.9052, 0.6363, 0.8329], ["O", 0.6038, 0.7978, 0.8796], ["Zr", 0.7716, 0.6518, 0.5715], ["O", 0.4641, 0.5136, 0.6244], ["O", 0.6892, 0.4878, 0.7292], ["O", 0.2734, 0.2855, 0.6171], ["O", 0.2856, 0.405, 0.6898], ["O", 0.8061, 0.4702, 0.5672], ["O", 0.791, 0.1529, 0.6788], ["Zr", 0.0311, 0.2652, 0.7667], ["O", 0.7953, 0.8399, 0.5985], ["O", 0.4933, 0.2892, 0.9538], ["O", 0.7748, 0.2198, 0.5898], ["O", 0.9781, 0.8226, 0.6698], ["O", 0.9044, 0.6108, 0.7348], ["O", 0.7518, 0.2372, 0.9053], ["Ti", 0.5028, 0.7797, 0.8258], ["Zr", 0.597, 0.616, 0.6888], ["Zr", 0.2757, 0.5243, 0.7413], ["O", 0.5019, 0.2843, 0.5818], ["Ti", 0.266, 0.9054, 0.5898], ["O", 0.962, 0.0147, 0.6043], ["Zr", 0.2095, 0.7899, 0.8203], ["Ti", 0.9628, 0.8297, 0.6099], ["O", 0.7599, 0.9651, 0.9507], ["Zr", 0.1741, 0.3341, 0.9164], ["Ti", 0.8722, 0.4464, 0.7113]]}, "structure_after_r2scan": {"lattice_angstrom": [[10.88, 0.0, 0.0], [0.0, 10.88, 0.0], [0.0, 0.0, 30.05]], "sites_fractional": [["Si", 0.019, 0.0261, 0.4501], ["Si", 0.2301, 0.2294, 0.4511], ["Si", 0.9884, 0.4709, 0.4578], ["Si", 0.2644, 0.7778, 0.4465], ["Si", 0.4696, 0.9794, 0.4554], ["Si", 0.7704, 0.2767, 0.4505], ["Si", 0.5124, 0.5275, 0.453], ["Si", 0.7383, 0.7186, 0.4562], ["Si", 0.1261, 0.3748, 0.4081], ["Si", 0.3762, 0.1237, 0.408], ["Si", 0.1215, 0.883, 0.4046], ["Si", 0.3744, 0.6305, 0.4062], ["Si", 0.6203, 0.3796, 0.4091], ["Si", 0.8728, 0.1296, 0.407], ["Si", 0.6284, 0.8752, 0.4146], ["Si", 0.8842, 0.6209, 0.4112], ["Si", 0.0011, 0.2513, 0.3616], ["Si", 0.251, 0.004, 0.3606], ["Si", 0.9993, 0.7485, 0.3627], ["Si", 0.25, 0.5009, 0.3626], ["Si", 0.501, 0.2506, 0.363], ["Si", 0.7476, 0.9983, 0.3642], ["Si", 0.506, 0.7544, 0.3632], ["Si", 0.7518, 0.5017, 0.3633], ["Si", 0.125, 0.125, 0.3168], ["Si", 0.375, 0.375, 0.3168], ["Si", 0.125, 0.625, 0.3168], ["Si", 0.375, 0.875, 0.3168], ["Si", 0.625, 0.125, 0.3168], ["Si", 0.875, 0.375, 0.3168], ["Si", 0.625, 0.625, 0.3168], ["Si", 0.875, 0.875, 0.3168], ["Si", 0.0, 0.0, 0.2715], ["Si", 0.25, 0.25, 0.2715], ["Si", 0.0, 0.5, 0.2715], ["Si", 0.25, 0.75, 0.2715], ["Si", 0.5, 0.0, 0.2715], ["Si", 0.75, 0.25, 0.2715], ["Si", 0.5, 0.5, 0.2715], ["Si", 0.75, 0.75, 0.2715], ["Si", 0.125, 0.375, 0.2263], ["Si", 0.375, 0.125, 0.2263], ["Si", 0.125, 0.875, 0.2263], ["Si", 0.375, 0.625, 0.2263], ["Si", 0.625, 0.375, 0.2263], ["Si", 0.875, 0.125, 0.2263], ["Si", 0.625, 0.875, 0.2263], ["Si", 0.875, 0.625, 0.2263], ["Si", 0.0, 0.25, 0.181], ["Si", 0.25, 0.0, 0.181], ["Si", 0.0, 0.75, 0.181], ["Si", 0.25, 0.5, 0.181], ["Si", 0.5, 0.25, 0.181], ["Si", 0.75, 0.0, 0.181], ["Si", 0.5, 0.75, 0.181], ["Si", 0.75, 0.5, 0.181], ["Si", 0.125, 0.125, 0.1358], ["Si", 0.375, 0.375, 0.1358], ["Si", 0.125, 0.625, 0.1358], ["Si", 0.375, 0.875, 0.1358], ["Si", 0.625, 0.125, 0.1358], ["Si", 0.875, 0.375, 0.1358], ["Si", 0.625, 0.625, 0.1358], ["Si", 0.875, 0.875, 0.1358], ["Si", 0.0041, 0.9969, 0.0874], ["Si", 0.2489, 0.2486, 0.0902], ["Si", 0.993, 0.5056, 0.0904], ["Si", 0.2494, 0.7505, 0.0891], ["Si", 0.4986, 0.0019, 0.0911], ["Si", 0.7548, 0.2447, 0.0906], ["Si", 0.5014, 0.4976, 0.0907], ["Si", 0.7535, 0.747, 0.0893], ["Si", 0.1171, 0.3747, 0.049], ["Si", 0.3719, 0.123, 0.0437], ["Si", 0.1312, 0.8763, 0.0386], ["Si", 0.3735, 0.617, 0.0456], ["Si", 0.6271, 0.3701, 0.0472], ["Si", 0.8765, 0.1198, 0.0419], ["Si", 0.6265, 0.875, 0.0479], ["Si", 0.8722, 0.6267, 0.0385], ["Si", 0.9809, 0.272, 0.0011], ["Si", 0.2897, 0.9745, 0.9938], ["Si", 0.0293, 0.7267, 0.9947], ["Si", 0.224, 0.5103, 0.0035], ["Si", 0.5215, 0.2272, 0.0032], ["Si", 0.724, 0.0151, 1.0], ["Si", 0.4866, 0.7624, 0.0064], ["Si", 0.7647, 0.4674, 0.9987], ["Zr", 0.6013, 0.3498, 0.9088], ["O", 0.942, 0.3932, 0.8057], ["O", 0.0325, 0.3811, 0.7055], ["O", 0.4816, 0.3211, 0.8553], ["O", 0.1287, 0.616, 0.9857], ["O", 0.0161, 0.2244, 0.5487], ["O", 0.9606, 0.6598, 0.5834], ["Zr", 0.3059, 0.2968, 0.8191], ["O", 0.0556, 0.2336, 0.956], ["Zr", 0.8679, 0.2998, 0.8628], ["Zr", 0.1984, 0.0457, 0.7314], ["O", 0.0953, 0.8379, 0.5656], ["O", 0.396, 0.1177, 0.816], ["O", 0.2507, 0.2012, 0.878], ["O", 0.7964, 0.6806, 0.9105], ["O", 0.5738, 0.703, 0.561], ["O", 0.6139, 0.6399, 0.8052], ["Zr", 0.5679, 0.9069, 0.7167], ["Ti", 0.8757, 0.3479, 0.592], ["O", 0.9964, 0.7751, 0.9445], ["Zr", 0.6569, 0.2545, 0.7142], ["O", 0.2625, 0.2886, 0.5001], ["Zr", 0.7085, 0.9489, 0.8873], ["Zr", 0.5671, 0.4515, 0.8146], ["Zr", 0.1692, 0.3391, 0.5533], ["O", 0.625, 0.6219, 0.4627], ["O", 0.2072, 0.047, 0.5601], ["O", 0.8313, 0.4068, 0.6485], ["O", 0.5527, 0.8961, 0.7905], ["O", 0.0064, 0.0632, 0.752], ["O", 0.1288, 0.1228, 0.464], ["Ti", 0.6352, 0.6417, 0.9161], ["O", 0.9594, 0.1643, 0.8262], ["O", 0.6884, 0.4867, 0.9504], ["O", 0.6513, 0.015, 0.5796], ["Ti", 0.1494, 0.3171, 0.6606], ["O", 0.3886, 0.8622, 0.987], ["Zr", 0.4237, 0.5896, 0.5602], ["O", 0.5081, 0.0534, 0.5004], ["O", 0.1062, 0.6902, 0.8645], ["O", 0.3473, 0.872, 0.8536], ["O", 0.6853, 0.6549, 0.6323], ["O", 0.0501, 0.4954, 0.508], ["O", 0.3753, 0.9485, 0.7194], ["O", 0.5461, 0.534, 0.8819], ["O", 0.1613, 0.3961, 0.7813], ["O", 0.7093, 0.2213, 0.4954], ["Zr", 0.7868, 0.0541, 0.6247], ["Zr", 0.3092, 0.7831, 0.6915], ["Ti", 0.9488, 0.9952, 0.807], ["O", 0.9729, 0.9858, 0.5001], ["O", 0.7485, 0.0446, 0.828], ["O", 0.6193, 0.1187, 0.9902], ["Zr", 0.0684, 0.5128, 0.8306], ["O", 0.2834, 0.0256, 0.9425], ["Ti", 0.9396, 0.7397, 0.888], ["O", 0.9005, 0.8343, 0.7705], ["O", 0.1816, 0.7094, 0.4845], ["O", 0.876, 0.3739, 0.4669], ["O", 0.5455, 0.0466, 0.879], ["O", 0.8818, 0.8831, 0.8641], ["O", 0.3637, 0.6992, 0.7984], ["O", 0.8385, 0.2999, 0.7379], ["O", 0.3994, 0.4313, 0.7808], ["Zr", 0.026, 0.7387, 0.7232], ["O", 0.7227, 0.4054, 0.8482], ["O", 0.0466, 0.3699, 0.6129], ["Zr", 0.5797, 0.1066, 0.8065], ["O", 0.0971, 0.9418, 0.8237], ["O", 0.5132, 0.2812, 0.6731], ["O", 0.3655, 0.8735, 0.4692], ["O", 0.0032, 0.4045, 0.8894], ["Ti", 0.0445, 0.0569, 0.5496], ["O", 0.1714, 0.854, 0.7431], ["Zr", 0.3599, 0.0423, 0.8814], ["O", 0.4571, 0.5038, 0.5034], ["Zr", 0.6026, 0.1591, 0.542], ["O", 0.2403, 0.5116, 0.563], ["O", 0.7948, 0.724, 0.5068], ["O", 0.4074, 0.6196, 0.7122], ["O", 0.3032, 0.7315, 0.564], ["O", 0.8747, 0.3713, 0.9851], ["O", 0.6594, 0.7412, 0.7262], ["Ti", 0.431, 0.3417, 0.6264], ["O", 0.1728, 0.6492, 0.6953], ["O", 0.2238, 0.4334, 0.8598], ["O", 0.4306, 0.9283, 0.5896], ["O", 0.153, 0.1589, 0.6822], ["O", 0.2042, 0.18, 0.7739], ["O", 0.6106, 0.2797, 0.7818], ["Zr", 0.1267, 0.6538, 0.5425], ["O", 0.6068, 0.0801, 0.7389], ["Zr", 0.7897, 0.6876, 0.7817], ["Zr", 0.5884, 0.8477, 0.6067], ["O", 0.231, 0.8744, 0.6427], ["O", 0.4871, 0.7888, 0.6638], ["O", 0.5558, 0.7028, 0.9632], ["O", 0.1317, 0.6338, 0.7797], ["O", 0.6676, 0.9407, 0.6617], ["O", 0.2609, 0.4317, 0.959], ["O", 0.898, 0.6322, 0.8317], ["O", 0.6008, 0.7935, 0.877], ["Zr", 0.7713, 0.6485, 0.5673], ["O", 0.4652, 0.5093, 0.6213], ["O", 0.6761, 0.4669, 0.7157], ["O", 0.2679, 0.2921, 0.6104], ["O", 0.2739, 0.4012, 0.6878], ["O", 0.8021, 0.4656, 0.5613], ["O", 0.7684, 0.1604, 0.6748], ["Zr", 0.0179, 0.2633, 0.765], ["O", 0.7986, 0.8344, 0.5937], ["O", 0.4866, 0.2842, 0.9543], ["O", 0.7754, 0.2138, 0.5864], ["O", 0.9738, 0.8116, 0.6669], ["O", 0.892, 0.6016, 0.7333], ["O", 0.742, 0.2312, 0.9049], ["Ti", 0.4962, 0.7738, 0.8245], ["Zr", 0.586, 0.6094, 0.6837], ["Zr", 0.2668, 0.5189, 0.7393], ["O", 0.5029, 0.2804, 0.5776], ["Ti", 0.2705, 0.8992, 0.584], ["O", 0.962, 0.0114, 0.6026], ["Zr", 0.2025, 0.7851, 0.8189], ["Ti", 0.9638, 0.8232, 0.6065], ["O", 0.7552, 0.9608, 0.9503], ["Zr", 0.1679, 0.3326, 0.9162], ["Ti", 0.8647, 0.4388, 0.705]]}, "definitions": "The barrier for holes is the channel's valence edge less the insulator's, and that for electrons is the insulator's conduction edge less the channel's. By our own rule, the glass's valence edge passes over one filled level for every 20 anions, which in oxides usually puts it 0.2 to 0.7 eV under the highest, and with nitrogen can put it further. Its conduction edge passes over up to as many empty levels that are spread over fewer than ten atoms.", "run_times": ["r²SCAN and HSE06 on the channel's crystal in our DFT code (8 atoms): 26 s on 16 vCPUs (Intel Xeon).", "melt, quench and vibrations of the glass with PET-MAD, 6 runs (99 atoms): 1,515 to 1,631 s each on 4 vCPUs (AMD EPYC).", "r²SCAN relaxation of the glass in our DFT code, 6 runs (99 atoms): 95 to 451 s each on 16 vCPUs (AMD EPYC, Intel Xeon).", "levels of the glass in our DFT code, once with HSE06 and twice with dielectric-dependent PBE0, 6 runs (99 atoms): 178 to 382 s each on 16 vCPUs (AMD EPYC, Intel Xeon).", "melt and quench of the insulator on the channel with PET-MAD, 10 runs (215 atoms): 474 to 1,211 s each on 16 vCPUs (AMD EPYC, Intel Xeon).", "r²SCAN relaxation of the stack in our DFT code, 10 runs (215 atoms): 147 to 498 s each on 16 vCPUs (AMD EPYC, Intel Xeon)."]}